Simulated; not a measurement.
{"formula": "BaAuGe", "space_group": "P6_3/mmc", "property": "orbital make-up of the electronic states", "method": {"name": "r²SCAN, with Löwdin's projections of the states", "program": "our DFT code", "known_error": "In our tests on 61 crystals, our DFT code and VASP agreed within 0.05 eV on a centre and 1 point on a share nine times in ten, but another choice of orbitals often changes a share by 10 to 60% of itself, and typically moves a centre by 0.1 eV, or by 0.3 for an early metal's d and 0.7 for a metal's p."}, "notes": ["Our DFT code projects the states on free atoms' orbitals, made orthogonal by Löwdin's method, and our own script averages over energy, so counts and shares are approximate.", "A shell's centre is the mean energy of the middle 80% of its filled states, over all its element's atoms, and its marks are the means around their 10% and 90% points. Its count includes its share of the bonds, so a formally empty shell has one too.", "Energies are from the Fermi level, and states are counted down to −12 eV, or −17 for Ba 5p, Ge 4s and Ge 4p. A shell may have gaps between its marks, so its centre is a mean and needn't be a level. Weight in a distant band can pull a mark far out, and the centre too.", "Densities of states are of both spins, and are converged to about 5%, except beside narrow peaks and in dips. Those at the Fermi level are averaged over about 0.1 eV, so beside a steep edge they take in its tail.", "The rest of the states lies in shells that aren't named, such as most elements' outer s, or in no orbital, as between the atoms. Most metals' empty p shells aren't projected on, so their neighbours' counts and shares take in part of that weight.", "The empty d shell of Ba is projected on for the shares, and not for the counts.", "The d shell of Ba is wide enough to take in part of the neighbours' states, so its weight at the Fermi level can be too high.", "These states are calculated without spin–orbit coupling, which would split Au 5d and Ba 5p."], "caution": "The crystal's structure or ground state is in some doubt; see the notes after the results.", "values": {"filled_shells": {"Ba 5p": {"electrons_per_atom": 6.0, "centre_eV": -13.48, "lower_mark_eV": -13.7, "upper_mark_eV": -13.1}, "Au 5d": {"electrons_per_atom": 9.7, "centre_eV": -4.6, "lower_mark_eV": -5.4, "upper_mark_eV": -3.7}, "Ge 4s": {"electrons_per_atom": 1.7, "centre_eV": -8.0, "lower_mark_eV": -9.2, "upper_mark_eV": -2.7}, "Ge 4p": {"electrons_per_atom": 3.6, "centre_eV": -1.91, "lower_mark_eV": -5.3, "upper_mark_eV": -0.2}}, "states_at_the_fermi_level_per_eV_per_atom": 0.77, "mean_states_per_eV_per_atom_in_ranges_from_the_fermi_level": {"−1.5 to 0 eV": 0.67, "−0.3 to 0 eV": 0.98, "0 to 0.3 eV": 0.5, "0 to 1.5 eV": 0.41}, "shares_at_the_fermi_level_percent": {"Ge 4p": 60, "Ba 5d": 21, "Au 5d": 9, "Ge 4s": 1, "the rest": 8}, "states_at_the_fermi_level_per_eV_per_atom_of_its_element": {"Ba 5d": 0.49, "Au 5d": 0.21, "Ge 4s": 0.03, "Ge 4p": 1.4}}, "structure": {"cell": {"a": 4.463, "c": 9.82}, "sites": [["Ba", "2a", 0, 0, 0], ["Au", "2c", "1/3", "2/3", 0.25], ["Ge", "2d", "1/3", "2/3", 0.75]], "relaxed_in": "r²SCAN", "starting_structure": "a calculated one from the Alexandria database"}, "ground_state": {"method": "r²SCAN", "program": "our DFT code", "energy_above_hull_meV_per_atom": 35, "magnetic_order": "ferromagnetic", "kind_of_order_is_decided_in_this_method": false}, "notes_on_the_results": {"notes": ["Within 1.5 eV of the Fermi level the density of states, per eV and atom and averaged over about 0.1 eV, is highest (1.00) at −0.15 eV. It stays above half of that from −1.23 to +0.18 eV. Within 1.5 eV of the Fermi level it is lowest (0.21) at +0.45 eV.", "The remaining notes are on the crystal's structure and ground state.", "The magnetic order is undecided, since the lowest states are too close to rank with confidence. DFT often gives a metal weak moments that the real one lacks, so this one's may not be real."]}, "run_times": {"this_property": ["Our DFT code, r²SCAN single point with density of states, 2 runs (6 atoms, 324 k-points, 2,023-point k-mesh for the density of states, spin-polarised): 38 to 45 s each on 16 vCPUs (Intel Xeon).", "Of these, the runs added for the analysis of the shells (methods run: r²SCAN) used 12 vCPU-minutes.", "Of these, the runs added for the analysis of the Fermi level (methods run: r²SCAN) used 10 vCPU-minutes.", "A calculation may also rest on runs that weren't added for it."]}}